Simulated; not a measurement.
{"fragment": "TiH(N(CH3)2)2Cl", "formula": "TiC4H13N2Cl", "face": "γ-TiAl(110)", "about": "Part of a network of reactions for the thermal atomic layer deposition of TiAl on itself. The slab was cut from the crystal at rev-vdW-DF2's lattice (a = 2.808, c = 4.064 Å), and is 8.4 Å thick, with its lowest 57% of atoms held and Al outermost. Its indices are those of the usual four-atom cell, whose a is √2 times that one. In rev-vdW-DF2 it had the lowest surface energy, by only 1 to 3%, of 8 endings of 5 low-index faces that aren't polar, each in its smallest cell, at chemical potentials midway between those of the film's equilibria with its two neighbouring solids. In rev-vdW-DF2's tests of this slab with Cl, CO and an adatom, a finer k-mesh than the energies' moved an energy of adsorption by up to 0.02 eV (1.3%), a wider cell (where the site was the same) by 0.02 eV (1.4%), and more held layers by 0.09 eV (6.0%), where the percentages are of those energies' mean size. The film is taken to be this form of the crystal, though it may grow in another, or be amorphous. The clean slab has no moment in rev-vdW-DF2, but r²SCAN+rVV10 has a magnetic state that is 5 meV an atom lower, which isn't used.", "method": "Plane-wave PAW DFT. rev-vdW-DF2 made the structures and vibrations, from starts that learned potentials proposed, and r²SCAN+rVV10, optB88-vdW and RPBE are single points on those structures. optB88-vdW is close kin to rev-vdW-DF2, so their agreement shows little, and RPBE has no dispersion, so it binds large fragments too weakly. A star marks what is adsorbed. Each fragment is alone in its cell on a clean face, where a film that grows is crowded and rough. Energies are electronic, with no zero-point energy unless they say so. The slab is Al48Ti36, with its lowest 48 atoms held, in a cell of 1.37 nm² by 25 Å, with a dipole correction. Its k-mesh is 2×2 shifted for structures and 3×3 for energies, which are extrapolated from a Gaussian smearing of 0.2 eV. Each energy had a search for lower electronic states. rev-vdW-DF2's also tested for a magnet, and the other methods have spin only where it found one. Free molecules and solids were relaxed in rev-vdW-DF2 too, in cells and meshes of their own, and each method has one cutoff for them and the slab. Atoms count as bonded within 1.22 times the sum of their covalent radii plus 0.1 Å, and hollows of different stacking aren't told apart. Wavenumbers are with the slab held still, so by the reduced mass the stretch of a bond to one of its atoms is too low, by up to about half where that atom is much the lighter.", "search": "The learned potential PET-MAD relaxed 112 starts, which were made by docking it at random sites. It then tried 96 changes to the lowest. Another learned potential relaxed 144 more starts. DFT relaxed 4 of the proposed structures.", "known_errors": ["Against 9 binding energies of H, O and small molecules on Ru, Rh and Ir, derived from measurements, the mean absolute error was 0.33 eV (29% of the mean size) in rev-vdW-DF2, 0.49 (43%) in r²SCAN+rVV10, 0.33 (29%) in optB88-vdW and 0.29 (25%) in RPBE. In rev-vdW-DF2, all of them were too strong. RPBE's error is mostly that of NH₃ and two alkanes, which it binds too weakly or not at all. In rev-vdW-DF2, 7 differences between them of over 0.2 eV (0.61 on average) were 25% off, and 100% had the right sign. So rev-vdW-DF2 missed our pass mark (0.2 eV and 25%, with differences under 50% off and 85% right in sign). Trends between faces are barely tested. No measured case had a halogen, a precursor or a large ligand, or was on Mo or a compound.", "In all 26 whole reactions that were checked against tabulated enthalpies (of metal halides, carbonyls and RuO₄), all four methods put the way from the gaseous precursor to the film too far uphill, by a mean 1.6 to 1.9 eV a molecule (47% to 57% of the mean size). Their spread doesn't show this error, and how it's shared among the steps is unknown.", "A random 75 early fragments were searched again, about three times as hard and from another seed. In rev-vdW-DF2 that found a state over 0.1 eV lower (3% of a mean formation energy) in 6 of them, by at most 0.8 eV. The larger ones among them had had about 50 to 65 starts on PET-MAD, where later ones have 112."], "first_starts_that_became_something_else_on_PET-MAD": {"Ti(N(CH3)2)2Cl* + H*": 25, "TiH(N(CH3)2)2* + Cl*": 1}, "formation_energy_eV": {"reaction": "Ti(solid) + 4 CH4(g) + 2 NH3(g) + HCl(g) → TiH(N(CH3)2)2Cl* + 5 H2(g)", "rev-vdW-DF2": -1.17, "r²SCAN+rVV10": -1.06, "optB88-vdW": -1.47, "RPBE": 1.38, "range": "2.85 eV, 224% of their mean size (0.41 eV without RPBE)", "signs": "differ, but only by RPBE's"}, "in_rev-vdW-DF2": {"bonded": "Ti to 4 Al and 1 Ti; N to 1 Al (×2); H to 1 Al and 2 Ti", "bonds_to_the_slab_Å": {"Ti1–Ti(s)": [2.79], "Ti1–Al(s)": [2.9, 2.92, 3.08, 3.1], "N6–Al(s)": [1.98], "N15–Al(s)": [1.99], "H21–Ti(s)": [1.92, 1.94], "H21–Al(s)": [2.0]}, "own_bonds_Å": {"Ti1–N6": 2.15, "C2–N6": 1.48, "N6–C7": 1.48, "Ti1–N15": 2.14, "C11–N15": 1.48, "N15–C16": 1.48, "Ti1–Cl20": 2.26, "Ti1–H21": 1.99}, "bader_charge_e": -1.53, "bader_charges_e": {"Ti1": 1.42, "C2": 0.29, "N6": -1.35, "C7": 0.29, "C11": 0.29, "N15": -1.36, "C16": 0.29, "Cl20": -0.62}, "work_function_eV": {"clean": 4.29, "with_it": 3.77}, "d_band_centre_of_the_bonded_atoms_when_clean_eV": 1.13, "largest_move_of_a_slab_atom_Å": 0.35, "poses_and_their_eV_above_it_on_the_structures_mesh": [["Ti to 4 Al and 1 Ti; N to 1 Al (×2); H to 1 Al and 2 Ti", 0.0], ["Ti to 4 Al and 1 Ti; N to 1 Al (×2); Cl to 1 Al; H to 1 Al", 0.02], ["Ti to 4 Al and 1 Ti; N to 1 Al (×2); Cl to 1 Al; H to 1 Al and 2 Ti", 0.08], ["Ti to 4 Al and 2 Ti; N to 1 Al (×2); H to 1 Ti", 0.17]], "structure_Å": "Ti1 0.00 0.00 1.59; C2 -1.68 -2.22 2.94; H3 -1.05 -2.94 2.41; H4 -2.67 -2.69 3.10; H5 -1.24 -2.01 3.94; N6 -1.83 -0.98 2.16; C7 -2.79 -0.11 2.88; H8 -2.95 0.84 2.35; H9 -2.42 0.12 3.89; H10 -3.77 -0.62 2.96; C11 1.64 -2.28 2.88; H12 0.99 -2.98 2.34; H13 2.63 -2.77 3.01; H14 1.23 -2.10 3.89; N15 1.80 -1.03 2.12; C16 2.78 -0.19 2.86; H17 3.75 -0.72 2.91; H18 2.43 0.02 3.88; H19 2.96 0.76 2.34; Cl20 0.03 1.73 3.05; H21 -0.29 -1.26 0.09; Ti(s) -0.04 0.14 -1.20; Al(s) -2.07 1.61 -0.05; Al(s) 2.07 1.57 -0.07; Al(s) 2.23 -1.23 0.19; Al(s) -2.28 -1.23 0.24; Ti(s) -0.02 -2.61 -1.27"}, "run_times": ["a search for a fragment's poses with the learned potential PET-MAD (105 atoms): 930 s on 16 vCPUs (AMD EPYC).", "relaxations with a learned potential, and not DFT (105 atoms): 28 s on one shared H100.", "rev-vdW-DF2 relaxation of a slab, 5 runs (84 to 105 atoms): 24 to 344 s each on 16 vCPUs (AMD EPYC, Intel Xeon).", "rev-vdW-DF2 single point on a slab, with a search for lower electronic states, 4 runs (84 to 105 atoms): 22 to 529 s each on 16 vCPUs (AMD EPYC, Intel Xeon).", "r²SCAN+rVV10 single point on a slab, with a search for lower electronic states, 2 runs (84 to 105 atoms): 85 to 595 s each on 16 vCPUs (AMD EPYC, Intel Xeon).", "optB88-vdW single point on a slab, with a search for lower electronic states, 2 runs (84 to 105 atoms): 35 to 89 s each on 16 vCPUs (AMD EPYC, Intel Xeon).", "RPBE single point on a slab, with a search for lower electronic states, 2 runs (84 to 105 atoms): 26 to 40 s each on 16 vCPUs (AMD EPYC).", "rev-vdW-DF2 force constants of an adsorbate by finite differences in the DFT code, 4 runs (105 atoms): 612 to 1,316 s each on 16 vCPUs (Intel Xeon)."]}